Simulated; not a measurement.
{"formula": "SmFe4P12", "space_group": "Im-3", "property": "plasma frequency and Fermi velocity", "method": {"name": "r²SCAN", "program": "Our DFT code and BoltzTraP2 26.3.1", "known_error": "In our tests on 28 metals, its plasma frequencies missed the measured ones by 13% in the median and were mostly too high, most of all in the magnets Fe and FeSn, at 1.7 and 2.6 times the measured."}, "notes": ["BoltzTraP2 interpolated the bands from 57 irreducible k-points. The sums over the Fermi surface are at 300 K, without spin–orbit coupling. The plasma frequency is Drude's, unscreened. All electrons are taken to have one mean free path λ, which isn't calculated. Correlations that make electrons heavier are left out.", "The remaining notes are on the crystal's structure and ground state.", "Sm is calculated as trivalent, with its 4f electrons held in the core, so their moment and levels are left out. Its PAW file is pslibrary's, regenerated with an added f projector that was set by agreement with VASP.", "r²SCAN puts the magnetic metals Cr, Fe and Co too low in energy beside many of their compounds, so one that has been made can seem unstable, most of all where that element is among its competing phases."], "structure": {"cell": {"a": 7.774}, "sites": [["Sm", "2a", 0, 0, 0], ["Fe", "8c", 0.25, 0.25, 0.25], ["P", "24g", 0, 0.1505, 0.3528]], "relaxed_in": "r²SCAN", "starting_structure": "a calculated one from the Materials Project"}, "values": {"plasma_frequency_eV": 1.59, "rms_fermi_velocity_1e5_m_per_s": 1.72, "resistivity_times_mean_free_path_1e-16_ohm_m2": 38.7}, "ground_state": {"method": "r²SCAN", "program": "our DFT code", "energy_above_hull_meV_per_atom": 17, "magnetic_order_without_4f_moments": "none"}, "notes_on_the_results": {"notes": ["On their own k-mesh, these sums have 0.45 states per eV and atom at the Fermi level."]}, "run_times": {"this_property": ["Our DFT code, r²SCAN single point with band energies (17 atoms, 6×6×6 k-mesh, bands at 24 k-points): 13 s on 4 vCPUs (AMD EPYC).", "Our DFT code, r²SCAN single point with band energies, 2 runs (17 atoms, 6×6×6 k-mesh): 11 s (bands at 57 k-points) and 29 s (bands at 320 k-points) on 16 vCPUs (AMD EPYC).", "BoltzTraP2, band interpolation and Boltzmann transport, 2 runs (17 atoms): 3 s (7 bands, 24 irreducible k-points) and 3 s (9 bands, 57 irreducible k-points) on 4 vCPUs (Intel Xeon).", "Together these used 12 vCPU-minutes."]}}